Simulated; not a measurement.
{"formula": "Sc2Ni6C", "space_group": "P4/mmm", "property": "electric field gradients and quadrupole couplings", "method": {"name": "r²SCAN", "program": "our DFT code", "known_error": "In our tests on 74 crystals, 83 quadrupole couplings of various elements lay typically 10% from the measured ones, and within 25% four times in five, though small ones can be far off."}, "notes": ["The gradients are for atoms at rest. Vzz is the tensor's principal value of largest size. A coupling is the size of eQVzz/h, for the isotope's tabulated quadrupole moment Q (Stone, IAEA, INDC(NDS)-0833, 2021). A site's number counts its element's sites in the structure's order."], "caution": "Some of these results are doubtful; see the notes after them.", "values": {"sites": {"Sc": {"Vzz_1e21_V_per_m2": 0.71, "asymmetry": 0.0, "Vzz_axis": "along c", "isotope": "45Sc", "quadrupole_coupling_size_MHz": 3.77, "highest_NQR_line_MHz": 0.808}, "Ni1": {"Vzz_1e21_V_per_m2": -3.53, "asymmetry": 0.87, "isotope": "61Ni", "quadrupole_coupling_size_MHz": 13.8, "highest_NQR_line_MHz": 7.75}, "Ni2": {"Vzz_1e21_V_per_m2": -3.67, "asymmetry": 0.77, "isotope": "61Ni", "quadrupole_coupling_size_MHz": 14.4, "highest_NQR_line_MHz": 7.87}, "Ni3": {"Vzz_1e21_V_per_m2": 1.98, "asymmetry": 0.0, "isotope": "61Ni", "quadrupole_coupling_size_MHz": 7.74, "highest_NQR_line_MHz": 3.87}, "C": {"Vzz_1e21_V_per_m2": 0.56, "asymmetry": 0.0}}}, "structure": {"cell": {"a": 3.82, "c": 7.262}, "sites": [["Sc", "2g", 0, 0, 0.2613], ["Ni", "2e", 0, 0.5, 0.5], ["Ni", "2f", 0, 0.5, 0], ["Ni", "2h", 0.5, 0.5, 0.2607], ["C", "1c", 0.5, 0.5, 0]], "relaxed_in": "r²SCAN", "starting_structure": "a calculated one, made by putting other elements into a structure from the Materials Project or the Crystallography Open Database and relaxing it with the learned potential PET-OMat"}, "ground_state": {"method": "r²SCAN", "program": "our DFT code", "energy_above_hull_meV_per_atom": 36, "magnetic_order": "none"}, "notes_on_the_results": {"notes": ["The gradient at Ni1, Ni2 and Ni3 is less sure than the known error says. In our repeats of gradients over 0.3 × 10²¹ V/m² that passed our other checks, our DFT code's and VASP's sizes differed by over a quarter at 17 of 48 sites of Ni and 12 of 44 of Ir, against 4% of all others.", "At Ni1, Ni2, Ni3 and C, a coarser mesh of k-points may change the gradient by up to a quarter, or by 0.04 × 10²¹ V/m² where it is small.", "Where the asymmetry is near 1, Vzz's sign and axis say little.", "The remaining notes are on the crystal's structure and ground state.", "Another structure of this formula, one from Alexandria in space group Fm-3m, lies 29 meV per atom below the crystal."]}, "run_times": {"this_property": ["Our DFT code, r²SCAN single point with electric field gradients (9 atoms, 3,600 k-points): 22 s on 16 vCPUs (AMD EPYC).", "Our DFT code, r²SCAN single point with electric field gradients (9 atoms, 1,728 k-points): 40 s on 4 vCPUs (Intel Xeon).", "Together these used 8.5 vCPU-minutes."]}}